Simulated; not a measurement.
{"formula": "CoGa3", "space_group": "P4_2/mnm", "property": "Seebeck coefficient against doping and temperature", "of": {"carriers": "electrons"}, "method": {"name": "Boltzmann equation at a constant relaxation time, on r²SCAN's bands with spin–orbit coupling", "program": "The DFT code and BoltzTraP2 26.3.1", "known_error": "In our tests on six undoped semimetals at 300 K, it had the wrong sign in four, and missed the measured coefficients by 9 to 177 μV/K. In later tests with the DFT code on ScAs and WSi₂, whose bands overlap by over 1 eV, it had the right signs, and missed their small coefficients by up to 7 μV/K. Our only test on a doped crystal whose bands overlap by over 0.1 eV in r²SCAN was Cu₃SbSe₄, which is really a semiconductor, and there it missed measured coefficients by up to 340 μV/K."}, "notes": ["BoltzTraP2 interpolated the bands from 637 k-points that symmetry leaves distinct, and misses further points near the edges by about 5 meV.", "Each mass is that of one parabolic band with as many electrons and the same conductivity or Seebeck coefficient. Those are of the electrons alone, and count the undoped crystal's own among them.", "The values without an axis are for grains of all orientations side by side.", "While one sign of carrier conducts, the coefficient depends on how the relaxation time changes with energy, and not on its length. The second set of values has scattering in proportion to the density of states, which in doped crystals missed measurements by more, nearly always falling short, and sometimes had the wrong sign. Among undoped semimetals it had the measured sign in CoSi, NbP, NbAs, TaAs and ScAs, but on r²SCAN's bands not in Fe₂VAl.", "Doping only moves the Fermi level in the static crystal's bands, which is crude at 10²¹ per cm³. Phonon drag and polarons are left out, and whether the crystal can be so doped or so heated isn't calculated."], "caution": "Some of these results are doubtful; see the notes after them.", "values": {"net_doping_per_cm3": [1e+18, 1e+19, 1e+20, 1e+21], "seebeck_coefficient_microvolt_per_K": {"300 K": [-5, -5, -5, -7], "600 K": [-16, -16, -15, -18], "900 K": [-31, -31, -31, -33]}, "seebeck_coefficient_with_scattering_by_density_of_states_microvolt_per_K": {"300 K": [-19, -19, -19, -15], "600 K": [-34, -34, -33, -18], "900 K": [-40, -39, -38, -21]}, "seebeck_coefficient_by_axis_microvolt_per_K": {"a": {"300 K": [-13, -13, -13, -12], "600 K": [-28, -28, -27, -24], "900 K": [-42, -42, -42, -39]}, "c": {"300 K": [8, 8, 8, 5], "600 K": [6, 6, 6, -4], "900 K": [-11, -11, -11, -22]}}, "conductivity_over_relaxation_time_1e18_per_ohm_m_s": {"300 K": [130, 130, 130, 130], "600 K": [130, 130, 130, 140], "900 K": [130, 130, 130, 140]}, "conductivity_over_relaxation_time_by_axis_1e18_per_ohm_m_s": {"a": {"300 K": [120, 120, 120, 140], "600 K": [120, 120, 120, 140], "900 K": [120, 120, 130, 140]}, "c": {"300 K": [140, 140, 140, 120], "600 K": [140, 140, 140, 130], "900 K": [140, 140, 140, 140]}}, "undoped_seebeck_coefficient_microvolt_per_K": {"300 K": -5, "600 K": -16, "900 K": -31}, "undoped_seebeck_coefficient_with_scattering_by_density_of_states_microvolt_per_K": {"300 K": -19, "600 K": -34, "900 K": -40}, "undoped_seebeck_coefficient_by_axis_microvolt_per_K": {"a": {"300 K": -13, "600 K": -28, "900 K": -42}, "c": {"300 K": 8, "600 K": 6, "900 K": -11}}, "undoped_conductivity_over_relaxation_time_1e18_per_ohm_m_s": {"300 K": 130, "600 K": 130, "900 K": 130}, "undoped_conductivity_over_relaxation_time_by_axis_1e18_per_ohm_m_s": {"a": {"300 K": 120, "600 K": 120, "900 K": 120}, "c": {"300 K": 140, "600 K": 140, "900 K": 140}}, "undoped_carriers_of_each_sign_per_cm3": {"300 K": 1e+21, "600 K": 1.1e+21, "900 K": 1.3e+21}, "fermi_level_above_the_conduction_band_bottom_eV": {"300 K": [0.32, 0.33, 0.33, 0.41], "600 K": [0.33, 0.33, 0.34, 0.41], "900 K": [0.34, 0.34, 0.35, 0.41]}, "conductivity_mass_in_electron_masses": {"300 K": [0.44, 0.44, 0.44, 0.46], "600 K": [0.45, 0.45, 0.45, 0.48], "900 K": [0.48, 0.48, 0.49, 0.51]}, "seebeck_mass_in_electron_masses": {"300 K": [1.2, 1.2, 1.2, 1.2], "600 K": [1.2, 1.2, 1.2, 1.3], "900 K": [1.3, 1.3, 1.3, 1.4]}, "highest_power_factor_over_relaxation_time_1e10_W_per_m_K2_s": {"300 K": 0.59, "600 K": 4.4, "900 K": 16}, "doping_at_that_power_factor_per_cm3": {"300 K": 1e+21, "600 K": 1e+21, "900 K": 1e+21}, "seebeck_coefficient_at_that_power_factor_microvolt_per_K": {"300 K": -7, "600 K": -18, "900 K": -33}, "overlap_of_these_bands_eV": 0.66}, "structure": {"cell": {"a": 6.179, "c": 6.404}, "sites": [["Co", "4f", 0.1561, 0.1561, 0], ["Ga", "4c", 0, 0.5, 0], ["Ga", "8j", 0.3481, 0.3481, 0.2578]], "relaxed_in": "r²SCAN", "starting_structure": "a measured one from the Crystallography Open Database"}, "ground_state": {"method": "r²SCAN", "program": "dft", "energy_above_hull_meV_per_atom": 0, "magnetic_order": "none"}, "notes_on_the_results": {"notes": ["The undoped crystal's own electrons and holes change the coefficient by 10 μV/K or more up to 10²¹ per cm³ at 300 K, up to 10²¹ at 600 K and up to 10²¹ at 900 K, and the second set's often at heavier doping and lower temperature too. Those values hang on the overlap, and on giving electrons and holes the same relaxation time.", "The bands have an overlap of 0.66 eV, against an overlap of 0.67 eV without spin–orbit coupling. A narrow gap or an overlap can change much with the method, and these results with it.", "Within 0.3 eV of their bottom, the conduction bands have minima at a point near k = (0.07, 0, 0) (4 valleys), at Γ (one valley, 0.08 eV higher) and at Γ (one valley, 0.17 eV higher). Here k is in the reciprocal axes of the conventional cell. Valleys with a barrier of under 15 meV between them count as one.", "If the real crystal has a gap, even HSE06 may leave it too narrow or closed, since the structure was relaxed without one, which can move the bonds that set it.", "The undoped values hang on the overlap, and the coefficient above all on the assumption that electrons and holes have the same relaxation time.", "The highest power factor is sought among the dopings of 10¹⁷ to 10²¹ per cm³ that give the coefficient the carriers' own sign, and leave the Fermi level within 0.5 eV of the overlap. At 300, 600 and 900 K it is still rising at one of those limits. At 300, 600 and 900 K its coefficient is under 100 μV/K in size, so the carriers' own conduction of heat would leave a poor thermoelectric."]}, "run_times": {"this_property": ["r²SCAN+SOC single point with band energies, 6 runs (16 atoms, 200 k-points): from 32 s (bands at 24 k-points) to 96 s (bands at 128 k-points) on 16 vCPUs (AMD EPYC), summing to 6.8 min.", "BoltzTraP2, band interpolation and Boltzmann transport (16 atoms, 18 bands, 637 irreducible k-points): 13 s on 4 vCPUs (Intel Xeon).", "BoltzTraP2, band interpolation and search for valleys (16 atoms, 18 bands, 637 irreducible k-points): 10 s on 4 vCPUs (Intel Xeon).", "Together these used 1.8 vCPU-hours."]}}